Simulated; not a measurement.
{"formula": "La5CoIn2", "space_group": "Pbam", "property": "a calculation that gave no result", "of": {"calculation": "a calculation of field gradients", "settings": {"element": "In", "spin_orbit": false}}, "method": {"name": "a calculation of field gradients, for the crystal as relaxed in r²SCAN", "program": "dft"}, "notes": ["The remaining notes are on the crystal's structure and ground state.", "r²SCAN puts the magnetic metals Cr, Fe and Co too low in energy beside many of their compounds, so one that has been made can seem unstable, most of all where that element is among its competing phases."], "caution": "The crystal's structure or ground state is in some doubt; see the notes after the results.", "structure": {"cell": {"a": 8.236, "b": 12.392, "c": 4.96}, "sites": [["La", "2a", 0, 0, 0], ["La", "4g", 0.1199, 0.3116, 0], ["La", "4h", 0.1862, 0.5692, 0.5], ["Co", "2c", 0, 0.5, 0], ["In", "4h", 0.0836, 0.8324, 0.5]], "relaxed_in": "r²SCAN", "starting_structure": "a calculated one from the Alexandria database"}, "ground_state": {"method": "r²SCAN", "program": "dft", "energy_above_hull_meV_per_atom": 45, "magnetic_order": "antiferromagnetic"}, "notes_on_the_results": {"notes": ["The electrons settled in another state when they were calculated again.", "The remaining notes are on the crystal's structure and ground state.", "DFT often gives a metal weak moments that the real one lacks, so this one's may not be real."]}, "run_times": {"this_calculation": ["r²SCAN single point with electric field gradients, 3 runs (32 atoms, spin-polarised): from 5.0 min (72 k-points) to 12 min (120 k-points) on 16 vCPUs (AMD EPYC), summing to 23 min."]}}